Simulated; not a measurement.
{"formula": "PdCu5Zn6", "space_group": "Cmmm", "property": "electric field gradients and quadrupole couplings", "method": {"name": "r²SCAN", "program": "our DFT code", "known_error": "In our tests on 74 crystals, 83 quadrupole couplings of various elements lay typically 10% from the measured ones, and within 25% four times in five, though small ones can be far off."}, "notes": ["The gradients are for atoms at rest. Vzz is the tensor's principal value of largest size. A coupling is the size of eQVzz/h, for the isotope's tabulated quadrupole moment Q (Stone, IAEA, INDC(NDS)-0833, 2021). A site's number counts its element's sites in the structure's order.", "The gradient at Pd is what is left of large parts that cancel. In our repeats of gradients over 0.3 × 10²¹ V/m² that passed our other checks, our DFT code's and VASP's sizes differed by over a quarter at 3 of 36 sites of Pd and 12 of 55 of Pt."], "caution": "Some of these results are doubtful; see the notes after them.", "structure": {"cell": {"a": 3.937, "b": 11.84, "c": 6.564}, "sites": [["Pd", "2a", 0, 0, 0], ["Cu", "2d", 0, 0, 0.5], ["Cu", "4i", 0, 0.3295, 0], ["Cu", "4j", 0, 0.3322, 0.5], ["Zn", "4l", 0, 0.5, 0.257], ["Zn", "8n", 0, 0.1678, 0.2545]], "relaxed_in": "r²SCAN", "starting_structure": "a calculated one from the Alexandria database"}, "values": {"sites": {"Pd": {"Vzz_1e21_V_per_m2": 1.71, "asymmetry": 0.76, "isotope": "105Pd", "quadrupole_coupling_size_MHz": 27.3, "highest_NQR_line_MHz": 7.52}, "Cu1": {"Vzz_1e21_V_per_m2": 1.34, "asymmetry": 0.08, "Vzz_axis": "along c", "isotope": "63Cu", "quadrupole_coupling_size_MHz": 7.14, "highest_NQR_line_MHz": 3.57}, "Cu2": {"Vzz_1e21_V_per_m2": 2.15, "asymmetry": 0.05, "Vzz_axis": "along c", "isotope": "63Cu", "quadrupole_coupling_size_MHz": 11.4, "highest_NQR_line_MHz": 5.73}, "Cu3": {"Vzz_1e21_V_per_m2": 1.65, "asymmetry": 0.03, "Vzz_axis": "along c", "isotope": "63Cu", "quadrupole_coupling_size_MHz": 8.79, "highest_NQR_line_MHz": 4.4}, "Zn1": {"Vzz_1e21_V_per_m2": 1.47, "asymmetry": 0.49, "isotope": "67Zn", "quadrupole_coupling_size_MHz": 4.32, "highest_NQR_line_MHz": 1.24}, "Zn2": {"Vzz_1e21_V_per_m2": -1.1, "asymmetry": 0.25, "isotope": "67Zn", "quadrupole_coupling_size_MHz": 3.24, "highest_NQR_line_MHz": 0.961}}}, "ground_state": {"method": "r²SCAN", "program": "our DFT code", "energy_above_hull_meV_per_atom": 13, "magnetic_order": "none"}, "notes_on_the_results": {"notes": ["At Cu1, a coarser mesh of k-points changes the gradient by 5%.", "At Cu2, a coarser mesh of k-points changes the gradient by 6%.", "At Cu3, a coarser mesh of k-points changes the gradient by 13%.", "By Löwdin's projections, Cu1's d orbitals hold 9.82 electrons, and dxy + dx²−y² − (dxz + dyz)/2 − dz² is 0.00, with z along the axis of Vzz; Cu2's d orbitals hold 9.83 electrons, and dxy + dx²−y² − (dxz + dyz)/2 − dz² is 0.00, with z along the axis of Vzz; Cu3's d orbitals hold 9.82 electrons, and dxy + dx²−y² − (dxz + dyz)/2 − dz² is 0.00, with z along the axis of Vzz. These counts move charge from anions to cations, so they compare only between sites with like neighbours, and to about 0.03 electron. A positive imbalance makes Vzz more positive, but uneven p orbitals, which aren't counted, often outweigh it.", "At Pd, Zn1 and Zn2, a coarser mesh of k-points may change the gradient by up to a quarter, or by 0.04 × 10²¹ V/m² where it is small.", "The remaining notes are on the crystal's structure and ground state.", "The crystal's relaxation began in space group C2/m with 12 atoms in the primitive cell, and ended within 0.03 Å of the higher symmetry of space group Cmmm."]}, "run_times": {"this_property": ["Our DFT code, r²SCAN single point with electric field gradients (12 atoms, 1,344 k-points): 33 s on 16 vCPUs (AMD EPYC).", "Our DFT code, r²SCAN single point with electric field gradients (12 atoms, 540 k-points): 44 s on 4 vCPUs (AMD EPYC).", "Our DFT code, r²SCAN single point (12 atoms, 540 k-points): 60 s on 4 vCPUs (AMD EPYC).", "Together these used 16 vCPU-minutes."]}}